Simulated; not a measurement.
{"formula": "La3CuGeSe7", "space_group": "P6_3", "property": "relaxed structure and ground state", "method": {"name": "r²SCAN", "program": "dft", "in_general": "The crystal is relaxed with density functional theory in a plane-wave PAW code, using r²SCAN, a meta-GGA functional, with spin. DFT starts from a learned potential's guess (PET-MAD or PET-OMat) where that lies near the starting structure, and from the starting structure too where the guess goes far. A few collinear magnetic orders are tried wherever a moment survives, and the relaxation keeps the starting symmetry unless such an order lowers it. All this is at 0 K, for perfectly ordered crystals, without zero-point energy, spin–orbit coupling, a Hubbard U or long-range dispersion forces."}, "structure": {"cell": {"a": 10.776, "c": 6.197}, "sites": [["La", "6c", 0.1297, 0.3557, 0], ["Cu", "2a", 0, 0, 0.0299], ["Ge", "2b", "1/3", "2/3", 0.414], ["Se", "2b", "1/3", "2/3", 0.7898], ["Se", "6c", 0.0917, 0.2512, 0.5185], ["Se", "6c", 0.1023, 0.5813, 0.2629]], "relaxed_in": "r²SCAN", "starting_structure": "a measured one from the Crystallography Open Database", "before_relaxation": {"space_group": "P6_3", "cell": {"a": 10.725, "c": 6.133}, "sites": [["La", "6c", 0.1296, 0.3563, 0], ["Cu", "2a", 0, 0, 0.0308], ["Ge", "2b", "1/3", "2/3", 0.4151], ["Se", "2b", "1/3", "2/3", 0.794], ["Se", "6c", 0.0925, 0.2543, 0.5158], ["Se", "6c", 0.1014, 0.5807, 0.2646]]}}, "values": {"volume_Å3_per_atom": 25.97, "density_g_per_cm3": 5.89, "formation_energy_eV_per_atom": -1.639, "cohesive_energy_eV_per_atom": 4.74, "band_gap_eV": 1.57, "least_direct_gap_eV": 1.6, "magnetic_order": "none"}, "measured": ["Measured at an unlisted temperature: a = 10.725 Å and c = 6.133 Å (Journal of Alloys and Compounds 335, 5, 2002; COD 1531982). The relaxed volume is 2.0% larger. In the measured cell, the relaxed fractional coordinates put every atom within 0.04 Å of its measured place."], "notes_on_the_results": {"notes": ["Relaxed La₃CuGeSe₇: space group P6_3, 24 atoms in the primitive cell, 25.97 Å³ per atom, 5.89 g/cm³", "Neighbours: La has 8 Se at 2.99 to 3.36 Å and 1 Cu at 3.37 Å. Cu has 3 Se at 2.37 Å, 2 Cu at 3.10 Å and 3 La at 3.37 Å [CuSe₃ trigonal plane]. Ge has 4 Se (1 at 2.33 and 3 at 2.37 Å) [GeSe₄ tetrahedron, angles 105 to 113°]. Se1 has 1 Ge at 2.33 Å and 3 La at 3.22 Å. Se2 has 1 Cu at 2.37 Å and 4 La (2 at 2.99, 1 at 3.14 and 1 at 3.36 Å). Se3 has 1 Ge at 2.37 Å and 3 La (1 at 3.06, 1 at 3.16 and 1 at 3.25 Å). The shortest La–Ge distance is 3.91 Å.", "Formation energy: −1.639 eV per atom, from double hcp La (space group P6_3/mmc), fcc Cu (space group Fm-3m), Ge (space group Fd-3m) and trigonal Se (space group P3_121).", "Magnetism: no moments survive from a start with parallel spins.", "Band gap (r²SCAN): 1.57 eV, indirect, from a point near k = (0, 0, 0.14) to a point near k = (0, 0, 0.35). At their nearest, the two edges' k-points lie 0.21 Å⁻¹ apart. The least direct gap is 1.60 eV, at a point near k = (0, 0, 0.33). Here k is in the reciprocal axes of the conventional cell."]}, "run_times": {"this_calculation": ["The learned potential PET-MAD, first guess at the structure, which DFT may not use (24 atoms): 16 s on 4 vCPUs (Intel Xeon).", "r²SCAN single point (24 atoms, 36 k-points, spin-polarised): 29 s on 16 vCPUs (Intel Xeon Platinum 8259CL).", "r²SCAN single point (24 atoms, 96 k-points): 51 s on 4 vCPUs (AMD EPYC 9R45).", "r²SCAN relaxation (24 atoms, 36 k-points, 5 steps): 17 s on 16 vCPUs (AMD EPYC 9R45).", "r²SCAN single point with band energies, 2 runs (24 atoms, 36 k-points): 23 s (bands at 18 k-points) and 65 s (bands at 38 k-points) on 16 vCPUs.", "Together these used 40 vCPU-minutes."]}}